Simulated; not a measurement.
{"formula": "LiLa5Si4ON10", "space_group": "P1", "property": "relaxed structure and formation energy", "method": {"name": "r²SCAN", "program": "dft", "known_error": "On compounds other than oxides and halides in our tests, it missed measured formation enthalpies by 0.06 eV per atom and volumes by 1.6% on average. Its competing phases and elements may have used any of our builds. Put on one zero, their energies agreed within 0.13 meV per atom in nine of ten, but about one magnetic run in fifty ended in another state."}, "notes": ["The hull is built from a list of measured and predicted phases of these elements, in the same method. Most of those were relaxed by a learned potential and then loosely by DFT, which in a few left the potential's cell as it was.", "A label such as La1 counts that element's sites, in the structure's order.", "Our list of phases has no other structure of this formula, so none was compared.", "The relaxed crystal is itself among the listed phases, one from the Materials Project.", "The gap in r²SCAN is typically 20 to 30% too narrow, by our tests."], "values": {"formation_energy_eV_per_atom": -1.709, "energy_above_hull_meV_per_atom": 0, "cohesive_energy_eV_per_atom": 6.02, "band_gap_eV": 2.73, "gap_is_direct": false, "least_direct_gap_eV": 2.8, "density_g_per_cm3": 5.6, "volume_Å3_per_atom": 13.7, "magnetic_order": "none", "dimensions_of_bonding": 3, "is_polar": true, "nearest_neighbours_Å": {"Si–O": 1.65, "Si–N": 1.71, "Li–N": 1.98, "La–N": 2.42, "La–O": 2.42}, "neighbours": {"Li": "4 N (3 at 1.98 to 2.17 and 1 at 2.66 Å) [LiN₄, with angles of 88 to 162°; 1 more N at 3.03 Å]", "La1": "7 N at 2.42 to 2.92 Å and 1 O at 2.91 Å", "La2": "7 N at 2.51 to 2.95 Å, 1 O at 2.64 Å and 3 Si (1 at 3.09, 1 at 3.13 and 1 at 3.19 Å) [1 more N at 3.33 Å]", "La3": "8 N (5 at 2.44 to 2.70 and 3 at 3.05 to 3.34 Å), 3 Si (1 at 3.16, 1 at 3.21 and 1 at 3.24 Å) and 2 Li at 3.28 and 3.29 Å [1 more N at 3.45 Å]", "La4": "1 O at 2.42 Å and 6 N at 2.48 to 3.10 Å [1 more N at 3.21 Å]", "La5": "8 N at 2.49 to 3.13 Å, 1 Li at 2.85 Å and 4 Si at 3.10 to 3.22 Å [1 more N at 3.33 Å]", "Si1": "1 O at 1.65 Å, 3 N at 1.71 Å and 1 La at 3.10 Å [SiON₃ tetrahedron, angles 105 to 114°]", "Si2": "4 N (2 at 1.72, 1 at 1.74 and 1 at 1.76 Å) and 4 La (1 at 3.15, 2 at 3.16 and 1 at 3.19 Å) [SiN₄ tetrahedron, angles 105 to 116°]", "Si3": "4 N at 1.72 to 1.76 Å and 1 La at 3.09 Å [SiN₄ tetrahedron, angles 104 to 113°]", "Si4": "4 N (1 at 1.71, 1 at 1.73 and 2 at 1.74 Å) [SiN₄ tetrahedron, angles 103 to 119°]", "O": "1 Si at 1.65 Å and 3 La (1 at 2.42, 1 at 2.64 and 1 at 2.91 Å)", "N1, N2 and N10": "2 Si at 1.71 to 1.74 Å (157 to 173° apart) and 4 La at 2.59 to 3.13 Å", "N3 and N9": "1 Si at 1.73 to 1.74 Å, 1 Li at 1.98 to 2.09 Å and 4 La at 2.48 to 2.92 Å", "N4": "2 Si at 1.71 and 1.76 Å (136° apart) and 3 La (1 at 2.49, 1 at 2.82 and 1 at 3.09 Å)", "N5": "1 Si at 1.72 Å and 4 La (3 at 2.42 to 2.70 and 1 at 3.10 Å)", "N6": "1 Si at 1.72 Å, 4 La (3 at 2.43 to 2.59 and 1 at 3.34 Å) and 1 Li at 2.66 Å", "N7": "2 Si at 1.74 and 1.76 Å (134° apart) and 2 La at 2.51 and 2.80 Å", "N8": "1 Si at 1.71 Å, 1 Li at 2.17 Å and 3 La (1 at 2.44, 1 at 2.59 and 1 at 2.64 Å)"}, "shortest_distances_of_other_pairs_Å": {"Li–O": 2.95, "Si–Si": 3.21, "Li–Si": 3.59, "La–La": 3.59}, "lowest_mixture_of_other_formulas": [{"formula": "La8Si5ON14", "space_group": "P-1", "share_of_atoms": 0.478, "formation_energy_eV_per_atom": -1.709, "structure_is_from": "the Materials Project"}, {"formula": "Li5La5Si4N12", "space_group": "P-4b2", "share_of_atoms": 0.248, "formation_energy_eV_per_atom": -1.391, "structure_is_from": "the Materials Project"}, {"formula": "La3Si6N11", "space_group": "P4bm", "share_of_atoms": 0.223, "formation_energy_eV_per_atom": -1.529, "structure_is_from": "the Materials Project"}, {"formula": "La2O3", "space_group": "P-3m1", "share_of_atoms": 0.051, "formation_energy_eV_per_atom": -3.683, "structure_is_from": "the Materials Project"}], "energy_above_that_mixture_meV_per_atom": -18}, "structure": {"cell": {"a": 5.748, "b": 6.537, "c": 8.35, "alpha": 103.19, "beta": 107.42, "gamma": 94.63}, "sites": [["Li", "1a", -0.0368, 0.0009, -0.0231], ["La", "1a", 0.0023, 0.4881, 0.9977], ["La", "1a", 0.2199, 0.275, 0.3794], ["La", "1a", 0.4185, 0.1406, 0.8415], ["La", "1a", 0.5939, 0.8395, 0.1728], ["La", "1a", 0.7877, 0.7246, 0.6337], ["Si", "1a", 0.1281, 0.7864, 0.4167], ["Si", "1a", 0.3345, 0.6398, 0.7683], ["Si", "1a", 0.6804, 0.3527, 0.2504], ["Si", "1a", 0.8848, 0.2034, 0.6024], ["O", "1a", 0.2486, 0.8662, 0.281], ["N", "1a", -0.0033, 0.9939, 0.4965], ["N", "1a", 0.1473, 0.3966, 0.7079], ["N", "1a", 0.2082, 0.8168, 0.8945], ["N", "1a", 0.3344, 0.7055, 0.5751], ["N", "1a", 0.382, 0.3751, 0.1424], ["N", "1a", 0.6408, 0.6447, 0.8799], ["N", "1a", 0.6777, 0.2955, 0.4461], ["N", "1a", 0.791, 0.1266, 0.7582], ["N", "1a", 0.7939, 0.1624, 0.1266], ["N", "1a", 0.8871, 0.5848, 0.2961]], "relaxed_in": "r²SCAN", "before_relaxation": {"source": "a calculated one from the Materials Project", "space_group": "P1", "cell": {"a": 5.768, "b": 6.587, "c": 8.389, "alpha": 103.14, "beta": 107.61, "gamma": 94.61}, "sites": [["Li", "1a", 0, 0, 0], ["La", "1a", 0.0012, 0.4816, 0.9986], ["La", "1a", 0.2241, 0.2761, 0.3841], ["La", "1a", 0.4191, 0.1425, 0.8399], ["La", "1a", 0.5939, 0.8453, 0.1704], ["La", "1a", 0.7918, 0.7304, 0.6394], ["Si", "1a", 0.126, 0.7847, 0.4157], ["Si", "1a", 0.3362, 0.6389, 0.768], ["Si", "1a", 0.6786, 0.3513, 0.2496], ["Si", "1a", 0.8841, 0.2034, 0.6024], ["O", "1a", 0.2375, 0.8606, 0.2724], ["N", "1a", 0.0098, 0.9979, 0.5037], ["N", "1a", 0.1431, 0.3995, 0.7115], ["N", "1a", 0.2158, 0.8201, 0.8948], ["N", "1a", 0.3357, 0.6983, 0.571], ["N", "1a", 0.3742, 0.3594, 0.1385], ["N", "1a", 0.6422, 0.6381, 0.8806], ["N", "1a", 0.6756, 0.2903, 0.4434], ["N", "1a", 0.7826, 0.1236, 0.7539], ["N", "1a", 0.8014, 0.1661, 0.1279], ["N", "1a", 0.8743, 0.5903, 0.2979]]}}, "notes_on_the_results": {"notes": ["DFT reaches this structure both by itself and after a learned potential has taken the relaxation's first steps. No distortion of lower symmetry was looked for, except any that an order of spins or orbitals brings, so the crystal may be unstable against one.", "Through its 4 N, Li shares a face with 1 La, edges with 4 La, and corners with 4 La and 4 Si. Through its 0 to 1 O and 6 to 8 N, each La shares faces with 0 to 1 Li and 1 to 4 La, edges with 0 to 2 Li, 2 to 6 La and 3 to 6 Si, and corners with 0 to 2 Li, 6 to 9 La and 1 to 3 Si. Through its 0 to 1 O and 3 to 4 N, each Si shares edges with 5 to 7 La, and corners with 0 to 2 Li, 1 to 3 La and 2 to 3 Si (Si–N–Si 134 to 173°).", "The formation energy is relative to bcc Li, double hcp La, diamond Si, O₂ molecules and N₂ molecules.", "No moments survive from a start with parallel spins.", "The band gap is indirect, from a point near k = (0.37, −0.26, 0.36) to a point near k = (−0.38, 0.21, 0.34). At their nearest, the two edges' k-points lie 0.27 Å⁻¹ apart. The least direct gap lies at a point near k = (−0.38, 0.27, 0.4). Here k is in the reciprocal axes of the conventional cell."]}, "run_times": {"relaxation_and_ground_state": ["The learned potential PET-MAD, first guess at the structure, which DFT may not use (21 atoms): 15 s on 4 vCPUs (Intel Xeon).", "r²SCAN single point, 3 runs (21 atoms): from 46 s (36 k-points, spin-polarised) to 84 s (144 k-points) on 4 vCPUs (Intel Xeon), summing to 3.3 min.", "r²SCAN relaxation, 2 runs (21 atoms): 24 s (30 k-points, 6 steps) and 70 s (45 k-points, 7 steps) on 4 vCPUs (Intel Xeon 6975P-C).", "r²SCAN single point with band energies (21 atoms, 45 k-points, bands at 156 k-points): 4 s on one H100 GPU.", "r²SCAN single point with band energies, 2 runs (21 atoms, 45 k-points): 27 s (bands at 30 k-points) and 2.9 min (bands at 54 k-points) on 4 vCPUs (AMD EPYC).", "Together these used 34 vCPU-minutes and 4 s of an H100."]}}